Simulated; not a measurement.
{"formula": "P", "space_group": "Cmce", "property": "point defect", "of": {"defect": "Ge on P's site"}, "method": {"name": "HSE06 supercell at one k-point, with the atoms relaxed from where r²SCAN+rVV10 left them after a search in PBEsol, and corrected for its size, with r²SCAN+rVV10's changes of energy in a larger supercell of 96 atoms", "program": "VASP 6.6.1, with our DFT code for the band gap and the permittivities, our DFT code for the step to the valence-band top and the gap's change on relaxing, and pydefect 0.10.1 for the correction", "known_error": "Only two deep acceptors' levels were checked, which were 0.06 and 0.13 eV deeper than measured; those tests had no larger supercell, no relaxation in the hybrid and no host whose gap r²SCAN closes. Any check of this hybrid's levels against measurement, here or in the notes, used r²SCAN's step from the supercell's highest filled level to the valence-band top. None was repeated with the hybrid's own step, which is used here. That step is calculated in our DFT code, and is taken to be the same in VASP."}, "notes": ["Charges from +1 to −1 were calculated, in a supercell of 48 atoms whose images lie 9.9 Å apart. There, at one mean-value k-point, away from Γ, VASP relaxed six defect structures with PBEsol, and then, with r²SCAN+rVV10, the best at each charge that the defect held. A relaxation stops, often at its first step in the second functional, once it is predicted to gain under 4 meV more in the first or 8 meV in the second, and that gain is counted. One that runs out of steps may have up to 50 meV left. The size correction (after Kumagai and Oba) uses a static permittivity of 7.0 to 13.4 by axis, from our DFT code's perturbation theory with r²SCAN. That functional gives this crystal next to no gap, so the permittivity is a rough one, from a coarse k-mesh that avoids the points of high symmetry, and with the response to a field in HSE06.", "A shallow level's depth isn't the hybrid's own, since the model takes its mass and permittivity from the study in r²SCAN."], "caution": "Some of these results are doubtful; see the notes after them.", "values": {"host_band_gap_eV": 0.53, "stable_charges": [0, -1], "transition_levels": [{"charges": "0/-1", "above_valence_band_eV": 0.02, "below_conduction_band_eV": 0.51, "kind": "shallow acceptor"}]}, "structure": {"cell": {"a": 3.302, "b": 10.695, "c": 4.467}, "sites": [["P", "8f", 0, 0.0991, 0.0851]], "relaxed_in": "r²SCAN+rVV10", "starting_structure": "a measured one from the Crystallography Open Database"}, "ground_state": {"method": "r²SCAN+rVV10", "program": "our DFT code", "energy_above_hull_meV_per_atom": 0, "magnetic_order": "none"}, "notes_on_the_results": {"notes": ["VASP then relaxed the perfect cell and two of the defect's structures in HSE06, on the same lattice but without dispersion forces. The perfect cell's atoms moved by up to 0.01 Å, which gained 0.04 eV, and the defect's structures were given the same moves beforehand. The valence-band top is the perfect cell's highest level, moved by HSE06's own step from its k-point to the true top. The gap of 0.53 eV is HSE06's by our DFT code on r²SCAN's structure, plus the 0.13 eV by which relaxing widened it in the crystal's own cell. The step from the perfect cell's highest filled level to the valence-band top is 0.75 eV, by two HSE06 runs in our DFT code: the relaxed perfect supercell at its one k-point, and the crystal's own cell on a k-mesh, with its atoms given that part of the supercell's moves which keeps the crystal's symmetry. Having only one k-point shifts that level, usually downwards through the exact exchange, and counting the step from it cancels that error.", "With r²SCAN+rVV10, VASP also relaxed the states that are stable or nearly so in a larger supercell, of 96 atoms whose images lie 13.3 Å apart, and corrected them likewise. That changed their energies by +0.02 eV at −1. HSE06 wasn't run in that cell, and its energies at those charges are given the same changes.", "As the Fermi level rises through the gap, the defect's charge goes from 0 to −1. (0/−1) is shallow: no deeper state of its hole was found, and a hydrogen-like model with a calculated band mass of 0.17 free-electron masses binds it by roughly 0.023 eV. No positive state was found to be stable in the gap.", "Counting from the valence-band top, the study from r²SCAN+rVV10's energies, in HSE06's gap of 0.40 eV on r²SCAN's structure, has (0/−1) shallow, about 0.023 eV from the valence-band top by a hydrogen-like model.", "At a charge of −1, it has 3 P at 2.38 to 2.42 Å, where P had 3 P at 2.22 Å, and lies 0.3 Å off the site.", "The defect's own relaxation in HSE06 gained 0.02 eV at 0 and 0.00 eV at −1.", "With so narrow a gap in r²SCAN the bands are far from parabolic, so the band mass is rough, and so is a shallow level's depth. Only the nearest neighbours are listed, so longer bonds may be left out.", "The remaining notes are on the crystal's structure and ground state.", "The ground state's bands, in r²SCAN+rVV10, touch or overlap only slightly, and that functional can close a real gap."]}, "run_times": {"this_property": ["Our DFT code, r²SCAN single point, 2 runs (4 atoms): 2 s (144 k-points) and 6 s (2,646 k-points) on 4 vCPUs (AMD EPYC).", "Our DFT code, r²SCAN single point with band energies, 3 runs (4 atoms): from 3 s (576 k-points, bands at 4 k-points) to 6 s (576 k-points, bands at 429 k-points) on 4 vCPUs (AMD EPYC), summing to 12 s.", "Our DFT code, r²SCAN single point with band energies (4 atoms, 576 k-points, bands at 1,475 k-points): 5 s on 16 vCPUs (AMD EPYC).", "Our DFT code, HSE06 single point with band energies, 2 runs (4 atoms, 300 k-points): 18 s (bands at 2 k-points) and 21 s (bands at 4 k-points) on 16 vCPUs (AMD EPYC).", "Our DFT code, r²SCAN DFPT permittivity and Born charges with their ground state, stopped by an error (4 atoms, 135 k-points): 3 s on 16 vCPUs (AMD EPYC).", "Our DFT code, HSE06 DFPT permittivity and Born charges with their ground state (4 atoms, 135 k-points): 2.9 min on 16 vCPUs (AMD EPYC).", "Our DFT code, r²SCAN DFPT Γ-point phonons with their ground state (4 atoms, 135 k-points): 45 s on 4 vCPUs (AMD EPYC).", "pydefect, finite-size charge corrections, 7 runs: 2 to 3 s each on 4 vCPUs (AMD EPYC), summing to 15 s.", "Our DFT code, HSE06 single point of the perfect supercell for the step to the valence-band top (48 atoms, 1 k-point): 11 s on 16 vCPUs (Intel Xeon).", "Our DFT code, HSE06 single point with band edges, on the relaxed atoms, for the step to the valence-band top (4 atoms, 240 k-points): 60 s on 16 vCPUs (Intel Xeon).", "Our DFT code, HSE06 single point with band edges for the step to the valence-band top (4 atoms, 240 k-points): 45 s on 16 vCPUs (Intel Xeon).", "Its runs, timed or not, include those on the perfect crystal, and the semilocal search for the defect's structures."]}}